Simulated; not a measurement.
{"formula": "B2S2O9", "space_group": "C2", "property": "spontaneous polarisation and its reversal", "method": {"name": "r²SCAN+rVV10, by the Berry phase along a path from a relaxed non-polar structure, at 0 K", "program": "The DFT code, with our own scripts for that structure, the path, the branch and the barrier", "known_error": "In our tests on 22 ferroelectric phases, the polarisation at 0 K was typically 28% from the one measured at finite temperature and usually too high, by half or more in all five with barriers under 5 meV per atom. At worst it was 6.6 times the measured one in SrBi₂Ta₂O₉ and 3.5 times in Sn₂P₂S₆, or 1.9 and 2.3 times other published values, which we took up only after seeing those misses. No measurement tests the barrier or the field."}, "notes": ["The polarisation by this route is the change from the reference, a non-polar structure halfway to the reversed crystal, on the one branch that the Berry phase follows over 7 points of a path from there to the crystal, which are interpolated and not relaxed. It is the charge that this route carries, and one that moves other atoms, or turns whole molecules, can give another size or the opposite sign.", "The reference was relaxed with its symmetry held, and is given with its own axes, origin and order of sites.", "The ideal field comes from the path's steepest slope of the energy against the polarisation, with the whole crystal turning over at once. Real crystals switch at far lower fields, by moving the walls between domains, if they don't break down first.", "The remaining notes are on the crystal's structure and ground state.", "The gap in r²SCAN+rVV10 is typically 20 to 30% too narrow, by our tests."], "caution": "Some of these results are doubtful; see the notes after them.", "structure": {"cell": {"a": 7.769, "b": 4.151, "c": 8.459, "beta": 95.16}, "sites": [["B", "4c", 0.0019, 0, 0.8536], ["S", "4c", 0.1679, 0.4986, 0.7291], ["O", "2a", 0, 0.8552, 0], ["O", "4c", 0.0361, 0.7659, 0.7253], ["O", "4c", 0.1321, 0.2671, 0.8615], ["O", "4c", 0.166, 0.1614, 0.208], ["O", "4c", 0.1685, 0.3501, 0.5798]], "relaxed_in": "r²SCAN+rVV10", "starting_structure": "a calculated one from the Materials Project"}, "values": {"spontaneous_polarisation_μC_per_cm2": null, "switching_barrier_upper_bound_meV_per_atom": 157, "polar_well_depth_upper_bound_meV_per_atom": 59.6, "ideal_switching_field_upper_bound_MV_per_cm": 2676, "polarisation_by_this_route_μC_per_cm2": 3.5, "its_components_along_the_axes_μC_per_cm2": {"b": 3.5}, "quanta_between_branches_μC_per_cm2": {"b": 49.0}, "shifts_along_the_polarisation_Å": {"B": 0.03, "S": 0.02, "O1": -0.58, "O2": 0.09, "O3": 0.1, "O4": 0.7, "O5": -0.6}, "reference_band_gap_eV": 7.09, "reference_energy_above_the_crystal_meV_per_atom": 59.6, "reference_structure": {"space_group": "C2/m", "cell": {"a": 7.358, "b": 4.731, "c": 7.897, "beta": 92.68}, "sites": [["B", "4i", 0.0812, 0, 0.158], ["S", "4i", 0.2474, 0, 0.7125], ["O", "2a", 0, 0, 0], ["O", "4i", 0.0409, 0, 0.6962], ["O", "4i", 0.3274, 0, 0.5541], ["O", "8j", 0.2092, 0.2492, 0.177]]}}, "ground_state": {"method": "r²SCAN+rVV10", "program": "dft", "energy_above_hull_meV_per_atom": 0, "magnetic_order": "none"}, "notes_on_the_results": {"notes": ["The polarisation is given as this route's and not as the crystal's, since the route carries so little charge for its barrier that a field is unlikely to drive it.", "The shifts of the crystal's sites run from the reference to the crystal, and are measured from the mean of the O atoms. The largest shift in any direction is 1.52 Å, of O.", "The path has a hump, 44% of the way from the crystal to the reference. It may be far smaller or absent on a better path, and another route could be easier. Without the hump, the barrier would be the reference's own height.", "The path has a gap at every point that was calculated.", "Of three possible references that were found, DFT was given only the one that a learned potential, PET-OMat, chose after relaxing each itself. No value here is the potential's."]}, "run_times": {"this_property": ["The learned potential PET-OMat, screening of polarisation-switching paths (13 atoms, 3 paths): 22 s on 4 vCPUs (AMD EPYC).", "r²SCAN+rVV10 relaxation, 3 runs (13 atoms): from 9 s (60 k-points, 2 steps) to 2.3 min (72 k-points, 29 steps) on 16 vCPUs (Intel Xeon), summing to 2.7 min.", "r²SCAN+rVV10 single point with band energies (13 atoms, 60 k-points, bands at 118 k-points): 5 s on 16 vCPUs (AMD EPYC).", "r²SCAN+rVV10 single point with band energies (13 atoms, 60 k-points, bands at 10 k-points): 7 s on 4 vCPUs (AMD EPYC).", "r²SCAN+rVV10 single point with Berry-phase polarisation, 7 runs (13 atoms, 144 k-points): 11 to 18 s each on 4 vCPUs (AMD EPYC), summing to 1.8 min.", "Together these used 53 vCPU-minutes."]}}